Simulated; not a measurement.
{"formula": "TlHfPS5", "space_group": "P-1", "property": "spin–orbit splittings at the band edges", "method": {"name": "r²SCAN with spin–orbit coupling", "program": "dft", "known_error": "In our tests on 11 semiconductors with no atom heavier than tellurium, r²SCAN's split-off energies were typically 5% under the measured ones (in Carrier and Wei, arXiv:cond-mat/0403409), while its gaps are usually too narrow, and its spin splittings have had only one test against measurement (Sakano et al., arXiv:1205.3005)."}, "notes": ["The bands, and so the gap, were made self-consistent with spin–orbit coupling, with no atom moved.", "The crystal has an inversion, which with time reversal keeps every level twofold, so no band's spins are split.", "Coordinates of k are in the reciprocal axes of the conventional cell.", "The remaining notes are on the crystal's structure and ground state.", "The gap in r²SCAN+rVV10 is typically 20 to 30% too narrow, by our tests."], "structure": {"cell": {"a": 6.23, "b": 7.336, "c": 9.195, "alpha": 106.44, "beta": 97.68, "gamma": 91.37}, "sites": [["Tl", "2i", 0.2262, 0.1876, 0.4486], ["Hf", "2i", 0.005, 0.7727, 0.0025], ["P", "2i", 0.2258, 0.5997, 0.2764], ["S", "2i", 0.1038, 0.4387, 0.8194], ["S", "2i", 0.176, 0.9556, 0.8631], ["S", "2i", 0.2668, 0.6739, 0.5027], ["S", "2i", 0.3556, 0.799, 0.1883], ["S", "2i", 0.3501, 0.3436, 0.1773]], "relaxed_in": "r²SCAN+rVV10", "starting_structure": "a guess, made by putting other elements into another crystal's structure, and relaxing or resizing it with learned potentials"}, "values": {"r²SCAN_gap_without_the_coupling_eV": 2.16, "r²SCAN_gap_with_the_coupling_eV": 2.15, "valence_top_at": "near k = (0.42, −0.23, 0.1)", "conduction_bottom_at": "near k = (0.06, 0, −0.35)", "valence_spin_splitting_meV": 0, "valence_spin_splitting_coefficient_α_eV_Å": 0, "conduction_spin_splitting_meV": 0, "conduction_spin_splitting_coefficient_α_eV_Å": 0}, "ground_state": {"method": "r²SCAN+rVV10", "program": "dft", "energy_above_hull_meV_per_atom": 0, "magnetic_order": "none"}, "notes_on_the_results": {"notes": ["Without the coupling, neither edge is a threefold level that lies clear of the other bands, so no split-off energy is given."]}, "run_times": {"this_property": ["r²SCAN single point (16 atoms, 24 k-points): 13 s on 4 vCPUs (Intel Xeon).", "r²SCAN single point (16 atoms, 105 k-points): 13 s on 16 vCPUs (Intel Xeon).", "r²SCAN single point with band energies, 2 runs (16 atoms, 24 k-points): 13 s (bands at 44 k-points) and 19 s (bands at 106 k-points) on 16 vCPUs (Intel Xeon).", "r²SCAN single point with band energies (16 atoms, 24 k-points, bands at 15 k-points): 20 s on 4 vCPUs (Intel Xeon).", "r²SCAN+SOC single point with band energies (16 atoms, 24 k-points, with a search for the band edges over many further k-points): 27 s on 16 vCPUs (Intel Xeon).", "Together these used 21 vCPU-minutes."]}}